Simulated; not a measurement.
{"material": "amorphous Ti₄₂N₃₆Zr₂₂", "nominal_atomic_percent": {"N": 36.0, "Ti": 42.0, "Zr": 22.0}, "how_its_cells_were_made": "The learned potential PET-MAD-S 1.6 cooled 6 melts of about 100 atoms (starting temperature 3200 to 3800 K) at 220 to 750 K/ps, with its pressure corrected to DFT's, to 45% of their starting temperature, and then to 300 K in a few ps. VASP, in r²SCAN at one k-point, without spin, then relaxed each glass's atoms and volume at 0 K. Springs keep nitrogen atoms from pairing while a cell is hot, so a real melt might lose that nitrogen as gas. So fast a quench leaves more disorder than a real glass has, and the composition may really crystallise or unmix.", "cells": 4, "density": {"method": "The volume that VASP's r²SCAN gave after the learned potential's quench.", "known_error": "Against 31 measured amorphous metals it was 3% high on average, and its root-mean-square error in a change was 9%.", "g_per_cm3": 5.42}, "resistivity": {"method": "Calculated by the Kubo–Greenwood formula, in r²SCAN without spin, by our plane-wave PAW DFT code, at 500 eV on a shifted 3×3×3 mesh. The formula's delta function is broadened to a half-width of 0.1 eV at 1/e of its height. The cells' conductivities are averaged over the axes and then over the cells. The structure is VASP's relaxed one, with no thermal motion, so the temperature enters only by the Fermi function. Spin–orbit coupling, localisation beyond the cell, and a real sample's impurities, voids and surfaces are left out.", "known_error": "It narrowly missed our bar on 93 measured amorphous metals with under 40% of Mn, Fe and Co. It was about 10% low on average, and the root-mean-square error of the logarithm was 26% (32% among films), against 53% for one constant. By a split made afterwards, the 71 that are based on transition metals give 21% against 28%, with 83% of clearly different pairs in the right order, where our bar is 85%. All ten that measure over 300 µΩ cm came out at 0.4 to 0.7 of that. Only one of the 93 held nitrogen, and none was a boride or phosphide of an early transition metal.", "numerical_tests": "In tests on other cells, a 4×4×4 mesh moved seven resistivities by −2 to +7%. In PBEsol, 200 atoms moved three glasses' by about 1%, and raised a better conductor's by 19%. Our own sum on VASP's matrix elements agreed within 3% in three cells, in r²SCAN and PBEsol.", "cautions": ["Some of these results are doubtful; see the notes after them."], "at_300_k_microohm_cm": 252.0, "its_standard_error_over_the_cells": 9.0, "by_cell_microohm_cm": {"1": 270.0, "2": 241.0, "3": 237.0, "4": 266.0}, "at_other_broadenings_microohm_cm": {"0.05 eV": 267.0, "0.2 eV": 241.0, "0.4 eV": 228.0}, "notes_on_the_results": {"cautions": ["In cells 2 and 4, the program found no broadening at which the conductivity is level at 300 K.", "The ten checked alloys that were calculated at over 200 µΩ cm came out at 0.5 to 1.4 of their measured values, and mostly too low."]}}, "thermal_conductivity": {"method": "The electrons' part is from the same Kubo–Greenwood sums, in r²SCAN without spin, by our plane-wave PAW DFT code. The vibrations' part is by the harmonic theory of Allen and Feldman, in r²SCAN without spin, by our plane-wave PAW DFT code. That relaxed the atoms of cells 1 and 2 again, and found the force constants by perturbation theory, at 500 eV and Γ with the levels smeared by 0.2 eV. They were interpolated to 4×4×4 wavevectors, and the theory's delta function was given a standard deviation of 0.88 to 0.89 meV. The structure is frozen at every temperature. Anharmonicity and the long free paths of sound waves are left out.", "known_error": "It failed our check on 17 totals from laboratories, with a root-mean-square error of the logarithm of 44%, against 42% for a guess from one resistivity for all. Without one paper's three Fe–Sn films, whose values are indirect, those are 27 and 39%. By a split made afterwards, the seven non-magnetic ones, all bulk glasses of Zr or Pd, give 9 and 15%, but are too few to judge by. The electrons' part has the resistivity's error. In five non-magnetic glasses the vibrations' part was 0.4 to 0.8 of what the measured total leaves after the Wiedemann–Franz law. Only room temperature was compared.", "total_at_300_k_w_per_m_k": 3.57, "electrons_part_at_300_k_w_per_m_k": 2.93, "their_lorenz_number_v2_per_k2": 2.47e-08, "vibrations_part_at_300_k_w_per_m_k": 0.64, "total_by_temperature_w_per_m_k": {"100 K": 1.39, "150 K": 1.98, "200 K": 2.53, "250 K": 3.05, "300 K": 3.57, "400 K": 4.6, "500 K": 5.64, "600 K": 6.69}}, "thermopower": {"method": "The same Kubo–Greenwood sums, in r²SCAN without spin, by our plane-wave PAW DFT code.", "known_error": "It isn't converged in the mesh or the broadening, and halving or doubling that flipped its sign in about a third of 270 alloys. In three papers' nine glasses, eight of them based on Ca or Ga, its sign was right, and its root-mean-square error was 4 µV/K, against 6 for guessing zero. It didn't follow their changes with composition.", "at_300_k_microvolt_per_k": -1.1, "its_standard_error_over_the_cells": 0.7, "at_other_broadenings_microvolt_per_k": {"0.05 eV": -3.2, "0.2 eV": -1.0}}, "density_of_states": {"method": "Our sums over the same levels, in r²SCAN without spin, by our plane-wave PAW DFT code, each broadened by exp(−x²/s²) with s = 0.15 eV, and counting both spins.", "known_error": "It wasn't checked against measurements. A measured Sommerfeld coefficient is larger than the bare one, by the electrons' coupling to vibrations and spins.", "at_the_fermi_level_per_ev_and_atom": 0.59, "bare_sommerfeld_coefficient_mj_per_k2_and_mole_of_atoms": 1.4, "by_depth_below_the_fermi_level_per_ev_and_atom": {"0.5 eV": 0.73, "1 eV": 0.79, "1.5 eV": 0.68, "2 eV": 0.31, "2.5 eV": 0.13, "3 eV": 0.05, "3.5 eV": 0.2, "4 eV": 0.59, "4.5 eV": 0.87, "5 eV": 0.93, "5.5 eV": 0.72, "6 eV": 0.61, "6.5 eV": 0.37, "7 eV": 0.0, "7.5 eV": 0.0, "8 eV": 0.0}}, "thermodynamics": {"method": "Our harmonic sums over the modes of cells 1 and 2, in r²SCAN without spin, by our plane-wave PAW DFT code, at constant volume and with no part for electrons or spins.", "known_error": "They weren't checked against measurements. They leave out anharmonicity, expansion, the glass transition and the configurational entropy.", "heat_capacity_j_per_g_k": {"100 K": 0.2, "150 K": 0.301, "200 K": 0.37, "250 K": 0.418, "300 K": 0.45, "400 K": 0.488, "500 K": 0.509, "600 K": 0.521}, "vibrational_entropy_at_300_k_j_per_k_and_mole_of_atoms": 21.9, "zero_point_energy_mev_per_atom": 57.4}, "notes_on_the_results": {"remarks": ["4 of the 6 melts showed Bragg peaks at first, and ended amorphous only when cooled again, faster.", "2 of the 6 melts ended with crystallites or stacked layers, and are left out."]}, "run_times": ["r²SCAN ground state and Kubo–Greenwood sums in our DFT code, 4 runs (100 atoms): 159 to 178 s each on 16 vCPUs (AMD EPYC).", "r²SCAN relaxation, perturbation theory and Allen–Feldman sums in our DFT code, 2 runs (100 atoms): 486 to 507 s each on 16 vCPUs (AMD EPYC)."]}